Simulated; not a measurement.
{"formula": "Nb3VS6", "space_group": "P6_322", "property": "magnetocrystalline anisotropy and orbital moments", "method": {"name": "r²SCAN with spin–orbit coupling, in the projected form, by second variation, summed by tetrahedra, without the spins' canting", "program": "dft", "known_error": "On 20 ferromagnetic metals in our tests, given their measured structures and orders, it had the measured easy direction for 16 and the anisotropy constant within a factor of two for 10, but another order can reverse its sign. r²SCAN has no unique form for spins that can tilt. On 60 random magnets with small cells, in the DFT code but with smearing, older PAW data and coarser k-meshes, the spin–orbit part in its multicollinear form, which we trust less, differed from the projected form's by a median of 21%, and had the other sign for 6."}, "notes": ["These values belong to the calculated collinear order, which may well not be the real one, and another order would have others.", "The anisotropy is for 0 K, and includes the dipolar energy. We haven't tested the orbital moments against measurements.", "An element's sites are numbered as they come in the structure.", "The remaining notes are on the crystal's structure and ground state.", "r²SCAN can give a metal moments that are too large, or that the real one lacks, and can choose the wrong order."], "caution": "The crystal's structure or ground state is in some doubt; see the notes after the results.", "values": {"anisotropy_constant_MJ_per_m3": -0.02, "anisotropy_energy_meV_per_magnetic_atom": -0.022, "easy_plane_at_right_angles_to": "c", "direction_is_clear_of_the_k_point_error": true, "orbital_moments_μB": {"spins along c": {"V": -0.022}, "spins along a": {"V": -0.018}}}, "structure": {"cell": {"a": 5.8, "c": 12.218}, "sites": [["Nb", "2a", 0, 0, 0], ["Nb", "4f", "1/3", "2/3", 0.5024], ["V", "2c", "1/3", "2/3", 0.25], ["S", "12i", 0.0032, 0.3346, 0.372]], "relaxed_in": "r²SCAN", "starting_structure": "a calculated one from the Materials Project"}, "measured": ["The measured direction of the moments is in the basal plane (quoted by Wei et al., ACS Organic & Inorganic Au, 2024).", "A measured direction is that of the real order, which may not be the calculated one, and can change with temperature."], "ground_state": {"method": "r²SCAN", "program": "dft", "energy_above_hull_meV_per_atom": 0, "magnetic_order": "antiferromagnetic", "kind_of_order_is_decided_in_this_method": false}, "notes_on_the_results": {"notes": ["In the calculated order, spins are parallel out to 5.80 Å, and opposed in all of the V–V pairs at 6.97 Å and in all at 9.06 Å. The real crystal's pattern can be another.", "Spin–orbit coupling is added to the collinear state by second variation. In r²SCAN the spin moments within atomic spheres are Nb2 ±0.05, V ±1.79 μB.", "The spins lie in the plane at right angles to c. Along c they cost 0.0220 meV per magnetic atom more, so K = −0.0198 MJ/m³, to within about 0.0024 from the k-points and how they are summed.", "In meV per magnetic atom, the energy along a less that along c is made of −0.0133 from spin–orbit coupling in second variation with smearing, +0.0027 from removing the smearing and −0.0113 from the dipolar fields between the atoms (without a sample's shape). Half the change in each element's spin–orbit energy is Nb +0.0073, V −0.0219, S +0.0007. That splits what two elements cause together equally between them, and would add up to the first part if second order were exact.", "Orbital moments are means over a site's atoms, projected on orthogonalised (Löwdin) atomic orbitals, in second variation, and positive where parallel to the atom's spin.", "The dipolar part is summed over the spin density of the run without spin–orbit coupling. It leaves out each atom's field on itself, taking an atom to be all the points that lie nearest to it. With touching spheres as the atoms, it would be −0.0137 meV per magnetic atom, in place of −0.0113.", "In its projected form, r²SCAN sees the spin density only along the direction that is being tested, so a tilt of the spins away from that direction has no exchange field. Symmetry lets the spins cant when they lie along some of these directions. The projected form leaves out the energy of that canting, which can exceed the whole anisotropy, and reverse its sign.", "The finest k-mesh has 1,176 points. The directions' energies are summed on it by tetrahedra, which have no smearing but converge more slowly with the k-mesh. The density, the spin and orbital moments and the elements' shares have a Gaussian smearing of 0.1 eV. The PAW data and the cutoff, of 429 eV, are the defaults of the DFT code.", "The remaining notes are on the crystal's structure and ground state.", "The magnetic order is undecided, since the lowest states are too close to rank with confidence.", "The ground state's bands, in r²SCAN, touch or overlap only slightly, and that functional can close a real gap."]}, "run_times": {"this_property": ["r²SCAN single point (20 atoms, 147 k-points, spin-polarised): 62 s on 4 vCPUs (Intel Xeon).", "NumPy and SciPy, dipolar sum over the spin density: 21 s on 4 vCPUs (Intel Xeon).", "r²SCAN single point with force-theorem magnetic anisotropy, continued from the converged state (20 atoms, 147 k-points, 1,176-point k-mesh for the non-self-consistent bands, spin-polarised): 9.5 min on 4 vCPUs (Intel Xeon).", "Together these used 43 vCPU-minutes."]}}